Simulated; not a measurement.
{"property": "adsorption energy", "adsorbate": "V(NEtMe)4", "adsorbate_name": "tetrakis(ethylmethylamido)vanadium", "adsorbate_formula": "C12H32N4V", "surface": "α-cristobalite SiO₂(101) with 4.9 single silanols per nm²", "series": ["Adsorption of compounds of V on α-cristobalite SiO₂(101) with 4.9 single silanols per nm², changing the ligands", "Adsorption of the compounds M(NEtMe)4 on α-cristobalite SiO₂(101) with 4.9 single silanols per nm², changing the central atom M", "Adsorption of V(NEtMe)4 on the metals, nitrides and oxides that meet in selective deposition, changing the surface"], "definition": "The energy of the slab with one adsorbate, less those of the relaxed clean slab and the free adsorbate, so that a negative one means binding. It has no zero-point, thermal or spin–orbit term.", "method": "Plane-wave PAW DFT, with a dipole correction and Gaussian smearing of 0.01 eV, extrapolated to none. r²SCAN+rVV10 relaxed the slabs at a cutoff of 570 eV with the Γ point. rev-vdW-DF2, RPBE-D3, HSE06-D3 and ωB97M-V are self-consistent single points on those structures, at 510 eV (570 for ωB97M-V). D3 is the dftd3 library's, with zero damping for RPBE and Becke–Johnson damping for HSE06. The free adsorbate is in a box, at Γ, relaxed from a conformer that the learned potential OrbMol chose. The DFT code's cutoffs are the middle of a smooth edge, and its single points have its search for lower electronic states. Its runs with the adsorbate are spin-polarised, with the total moment held.", "slab": "The slab was cut from the bulk crystal, with two sheets of tetrahedra. Its lowest layers are held at the bulk's places, and their cut bonds are capped with H. Its top was annealed with the learned potential PET-MAD-S 1.6, and r²SCAN+rVV10 then chose among several forms. Its cell has 64 O, 32 Si and 16 H, and one adsorbate on one side, which is 0.61 per nm².", "search": "The learned potential PET-MAD with D3 and another learned potential proposed poses from 240 starts and 48 further moves. DFT took a few steps in 10 trials, and went on to relax 5. The search was for the whole molecule, and didn't look for its reactions, whose products may lie much lower. Starts were put in contact, so a barrier may lie between the gas and a structure here.", "known_errors": "Against 14 measured energies of small molecules on hydroxylated silica, r²SCAN+rVV10 failed our check. It missed them by 0.51 eV on average (95% of their mean), mostly binding too strongly, and changes between like cases by 0.30 eV (326%). The other methods' errors in the energies were 83% in rev-vdW-DF2, 78% in RPBE-D3, 101% in HSE06-D3 and 93% in ωB97M-V. All but one of those cases set a powder against the best site of a small patch of glass, which has deep hollows and strained Si. They leave out additions across a Si–O bond, by a rule made after the first results. On quartz, the one crystal, r²SCAN+rVV10's error was 5%. None of those adsorbates had V. In 76 adsorptions of molecules on silicon and, less often, its oxide and nitride, mostly weak ones, the mean differences from our values corrected to CCSD(T) were 8% (0.05 eV) for r²SCAN+rVV10, 10% for rev-vdW-DF2, 12% for ωB97M-V, 15% for RPBE-D3 and 17% for HSE06-D3. In 70 random cases, two searches that were at least as thorough as this one differed by over 0.05 eV in five (by up to 1.2 eV, or about 50%), and in a sixth only one of them found a minimum with the molecule whole. So a lower structure is missed in a few per cent or more. In 25 cases, 1.3 to 2 times the area moved the energy by 0.02 eV on average (1%), and 0.19 at most. In 27 cases on nine crystalline faces, a slab half as thick again moved it by 0.01 eV on average (1%) and 0.08 at most, but on rutile TiO₂(110) the thickness moved it by up to 0.3 eV (12%).", "adsorption_energy_eV": {"r²SCAN+rVV10": -1.08, "rev-vdW-DF2": -0.95, "RPBE-D3": -1.04, "HSE06-D3": -1.11, "ωB97M-V": -1.07}, "agreement": "The 5 functionals agree on the sign. They span 0.16 eV, or 15% of r²SCAN+rVV10's value.", "log10_of_the_desorption_rate_per_s": {"about": "Only an estimate, which takes the binding energy for the barrier. Its prefactor of 1e16 per second is assumed, and could be off by two or three powers of ten. Each 0.1 eV of error in the energy is about another, and r²SCAN+rVV10 mostly binds too strongly, so the true rate is probably higher, and may lie outside the range. A reaction may come first.", "150 °C": {"r²SCAN+rVV10": 3, "range_over_the_functionals": [3, 5]}, "300 °C": {"r²SCAN+rVV10": 7, "range_over_the_functionals": [6, 8]}}, "in_r²SCAN+rVV10": {"geometry": {"about": "A bond here is a distance within 0.4 Å of the sum of two covalent radii, or 0.3 Å with H.", "binding": "No atom of it is within bonding distance of the surface. It accepts 1 hydrogen bond.", "hydrogen_bonds_ang": [{"surface O–H···N": 1.61}], "height_of_its_lowest_C_over_the_outermost_O_ang": 1.1, "its_most_changed_bonds_free_and_adsorbed_ang": {"V–N": [[1.87, 1.93], [1.869, 1.855], [1.868, 1.854], [1.87, 1.861]], "C–N": [[1.449, 1.469], [1.454, 1.471], [1.453, 1.457], [1.449, 1.451]]}, "largest_move_in_the_slab_but_for_H_ang": {"O": 0.35}, "shortest_distance_to_its_periodic_images_ang": 4.31}, "parts_of_the_energy_eV": {"straining_the_slab": 0.24, "straining_the_adsorbate": 0.13, "between_its_periodic_images_without_the_slab": -0.02, "joining_the_two_in_those_shapes": -1.43}, "rVV10's_term_within_the_whole_eV": -0.57, "bader_charges_e": {"net_on_the_adsorbate's_atoms": 0.11, "at_its_closest_bonds_before_and_after": {"surface H (which had bonds to 1 O)": [0.62, 0.61], "adsorbate N (which had bonds to 2 C and 1 V)": [-1.17, -1.18]}}, "dipole_of_the_free_adsorbate_debye": 0.08, "shift_of_the_vacuum_level_on_adsorption_eV": -0.59, "moments_muB": {"free_adsorbate": 1.0, "clean_slab": 0.0, "slab_with_the_adsorbate": 1.0, "of_which_on_the_adsorbate_by_hirshfeld": 1.03}, "structure": {"about": "In Å, from the slab's nearest atom, with z along the outward normal.", "cell_ang": [[12.857, 0.0, 0.0], [-2.052, 12.692, 0.0], [0.0, 0.0, 32.0]], "adsorbate": ["V 0.18 -0.77 2.79", "C -3.26 0.15 1.79", "C -1.91 0.51 1.18", "N -0.90 -0.56 1.21", "C -1.39 -1.82 0.64", "H -3.77 -0.62 1.21", "H -3.14 -0.21 2.81", "H -3.90 1.03 1.80", "H -1.48 1.37 1.70", "H -2.07 0.82 0.13", "H -0.56 -2.52 0.52", "H -2.15 -2.30 1.27", "H -1.84 -1.66 -0.34", "C 1.65 -4.60 2.99", "C 1.81 -3.15 3.46", "N 1.34 -2.19 2.48", "C 2.13 -2.15 1.27", "H 1.95 -5.29 3.79", "H 2.26 -4.81 2.12", "H 0.61 -4.81 2.73", "H 1.25 -3.00 4.38", "H 2.87 -2.96 3.69", "H 1.83 -1.30 0.64", "H 2.01 -3.05 0.66", "H 3.20 -2.05 1.49", "C 1.54 3.10 2.46", "C 1.77 1.61 2.22", "N 1.14 0.77 3.23", "C 1.76 0.89 4.54", "H 0.47 3.33 2.49", "H 1.99 3.43 3.39", "H 1.99 3.69 1.65", "H 2.85 1.41 2.18", "H 1.37 1.33 1.24", "H 1.42 0.09 5.19", "H 1.51 1.84 5.02", "H 2.86 0.83 4.47", "C -1.21 -0.56 6.61", "C -1.49 -0.22 5.15", "N -0.93 -1.19 4.21", "C -1.53 -2.51 4.30", "H -1.58 0.24 7.26", "H -1.70 -1.49 6.91", "H -0.14 -0.67 6.79", "H -1.07 0.76 4.91", "H -2.58 -0.15 5.00", "H -1.18 -3.14 3.48", "H -1.28 -3.02 5.24", "H -2.63 -2.45 4.23"], "nearest_atoms_of_the_slab": ["H 0.00 0.00 0.00", "H 0.44 2.76 -0.44", "H 3.74 -0.23 -0.31", "O 0.44 0.42 -0.84", "O -3.67 -0.88 -1.83", "O -1.17 -0.77 -2.67", "O -2.48 1.44 -2.42", "O 4.33 -2.82 -0.81", "H -2.11 3.47 -0.51", "O 0.12 3.67 -0.52", "O 0.06 -4.07 -1.80", "H 5.25 -2.71 -0.51", "O 4.15 0.63 -0.39", "O -3.04 3.49 -0.81", "O -5.23 -2.62 -0.48", "Si -2.63 -0.12 -2.81", "O 1.19 -1.70 -2.30", "Si 0.34 -0.32 -2.26", "O -2.53 -4.21 -2.26", "O 2.57 -3.86 -2.50", "Si -3.30 2.83 -2.28", "Si -4.93 -1.89 -1.91", "H -4.97 -3.54 -0.40", "Si 1.10 -3.25 -2.74", "O -1.56 -5.77 -0.47", "Si -1.21 -5.07 -1.90", "Si 4.12 -3.50 -2.27", "O 2.89 2.12 -2.22"]}}, "orbital_levels_from_the_vacuum_eV": {"about": "A thin slab's edges differ from a thick crystal's, and may be those of either face. An empty level within 1.2 eV of the vacuum is left out.", "r²SCAN+rVV10": {"clean_slab_over_the_whole_zone": {"highest_filled": -8.31, "lowest_empty": -1.59}, "free_adsorbate": {"highest_filled": -3.96, "lowest_empty": -1.52}, "with_the_adsorbate_on_the_mesh": {"highest_filled": -4.09, "lowest_empty": -1.79, "shares_of_those_on_the_adsorbate": [1.0, 0.97]}}, "HSE06": {"clean_slab_over_the_whole_zone": {"highest_filled": -9.17, "lowest_empty": -1.4}, "free_adsorbate": {"highest_filled": -5.32}, "with_the_adsorbate_on_the_mesh": {"highest_filled": -5.35, "lowest_empty": -1.39, "shares_of_those_on_the_adsorbate": [1.0, 0.96]}}}, "runs_below": "They are those on the slab with its adsorbate, and any that ran out of memory. The references' had like inputs, and are left out with their warnings. The first steps were stopped after six on purpose, which the DFT code can call a failure.", "run_times": ["relaxations with a learned potential, and not DFT (161 atoms): 62 s on one shared H100.", "search for poses with the learned potential PET-MAD-S 1.6.0 and D3 (161 atoms): 2,377 s on 16 vCPUs (AMD EPYC).", "r²SCAN+rVV10 first steps from several poses in the DFT code, 3 runs (161 atoms): 602 to 1,633 s each on 8 vCPUs (AMD EPYC).", "run in the DFT code that needed more memory, 6 runs: 62 to 726 s each on 8 vCPUs (AMD EPYC, Intel Xeon).", "r²SCAN+rVV10 relaxation, 4 runs (161 atoms): 246 to 590 s each on 16 vCPUs (AMD EPYC).", "r²SCAN+rVV10 relaxation (161 atoms): 220 s on 8 vCPUs (AMD EPYC).", "r²SCAN+rVV10 single point, 2 runs (161 atoms): 139 to 458 s each on 16 vCPUs (AMD EPYC, Intel Xeon).", "rev-vdW-DF2 and RPBE single points (161 atoms): 273 s on 8 vCPUs (AMD EPYC).", "HSE06 single point (161 atoms): 25 s on one H200.", "ωB97M-V single point (161 atoms): 59 s on one H200."]}